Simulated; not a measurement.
{"formula": "SnTe2", "space_group": "R-3m", "property": "relaxed structure and formation energy", "method": {"name": "r²SCAN+rVV10", "program": "dft", "known_error": "On layered crystals in our tests, it missed measured formation enthalpies by 0.08 eV per atom and volumes by 1.9% on average. Its competing phases and elements may have used any of our builds. Put on one zero, their energies agreed within 0.13 meV per atom in nine of ten, but about one magnetic run in fifty ended in another state."}, "notes": ["The values with spin–orbit coupling rest on a further run, with no atom moved. All the others leave it out.", "The hull is built from a list of measured and predicted phases of these elements, in the same method. Most of those were relaxed by a learned potential and then loosely by DFT, which in a few left the potential's cell as it was.", "The states at the Fermi level are averaged over about 0.1 eV.", "A label such as Te1 counts that element's sites, in the structure's order.", "The formation energy is relative to grey Sn and trigonal Te."], "values": {"formation_energy_eV_per_atom": -0.147, "energy_above_hull_meV_per_atom": 49, "cohesive_energy_eV_per_atom": 2.97, "band_gap_eV": 0.0, "states_at_fermi_level_per_eV_per_atom": 0.31, "unenhanced_sommerfeld_coefficient_mJ_per_K2_per_mol_of_atoms": 0.74, "density_g_per_cm3": 6.55, "volume_Å3_per_atom": 31.58, "magnetic_order": "none", "formation_energy_with_spin_orbit_eV_per_atom": -0.15, "band_gap_with_spin_orbit_eV": 0.0, "states_at_fermi_level_with_spin_orbit_per_eV_per_atom": 0.35, "dimensions_of_bonding": 2, "is_polar": false, "nearest_neighbours_Å": {"Sn–Te": 2.97}, "neighbours": {"Sn": "6 Te (3 at 2.97 and 3 at 2.98 Å) [SnTe₆ octahedron]", "Te1": "3 Sn at 2.97 Å", "Te2": "3 Sn at 2.98 Å"}, "lowest_mixture_of_other_formulas": [{"formula": "Sn3Te4", "space_group": "R-3m", "share_of_atoms": 0.778, "formation_energy_eV_per_atom": -0.252, "structure_is_from": "Alexandria"}, {"formula": "Te", "share_of_atoms": 0.222}], "energy_above_that_mixture_meV_per_atom": 49}, "structure": {"cell": {"a": 4.181, "c": 37.547}, "sites": [["Sn", "6c", 0, 0, 0.0811], ["Te", "6c", 0, 0, 0.2061], ["Te", "6c", 0, 0, 0.3679]], "relaxed_in": "r²SCAN+rVV10", "before_relaxation": {"source": "a calculated one from the Open Quantum Materials Database", "space_group": "R-3m", "cell": {"a": 4.294, "c": 36.11}, "sites": [["Sn", "6c", 0, 0, 0.081], ["Te", "6c", 0, 0, 0.2041], ["Te", "6c", 0, 0, 0.3647]]}}, "notes_on_the_results": {"notes": ["DFT reaches this structure both by itself and after a learned potential has taken the relaxation's first steps. No distortion of lower symmetry was looked for, except any that an order of spins or orbitals brings, so the crystal may be unstable against one.", "Through its 6 Te, Sn shares edges with 6 Sn.", "The strongest bonds, judged by their lengths, form layers, and the shortest contact between those is Te–Te at 3.55 Å.", "Another structure of this formula, one built by analogy with a form of SnS₂, in space group P6_3mc, lies 6 meV per atom below the crystal. That structure has a formation energy of −0.153 eV per atom and 31.8 Å³ per atom, and is listed with 6 atoms in its primitive cell. On its own mesh of k-points, that structure's gap is zero in r²SCAN+rVV10.", "No moments survive from a start with parallel spins."]}, "run_times": {"relaxation_and_ground_state": ["The learned potential PET-MAD, first guess at the structure, which DFT may not use (6 atoms): 12 s on 4 vCPUs (AMD EPYC).", "r²SCAN+rVV10 single point, 4 runs (6 atoms): from 7 s (64 k-points, spin-polarised) to 10 s (196 k-points, spin-polarised, light settings) on 4 vCPUs (AMD EPYC), summing to 32 s.", "r²SCAN+rVV10 relaxation, 3 runs (6 atoms): from 4 s (196 k-points, 2 steps) to 12 s (196 k-points, 13 steps) on 16 vCPUs (AMD EPYC), summing to 27 s.", "r²SCAN+rVV10 relaxation (6 atoms, 100 k-points, 4 steps): 10 s on 4 vCPUs (AMD EPYC).", "r²SCAN+rVV10 single point with band energies (6 atoms, 338 k-points, bands at 144 k-points): 9 s on 16 vCPUs (AMD EPYC).", "r²SCAN+rVV10 single point with density of states (6 atoms, 98 k-points, 784-point k-mesh for the density of states): 16 s on 4 vCPUs (AMD EPYC).", "r²SCAN+rVV10+SOC single point with density of states (6 atoms, 98 k-points, 784-point k-mesh for the density of states): 13 s on 16 vCPUs (AMD EPYC).", "Together these used 18 vCPU-minutes."]}}